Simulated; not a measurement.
{"formula": "SrPuCl6", "space_group": "R-3", "property": "Bader charges", "method": {"name": "r²SCAN+U (U = 1 eV on Pu), with Bader's analysis of the density", "program": "our DFT code", "known_error": "In our tests on over 100 crystals, our DFT code's and VASP's mean charges of an element differed by 0.01 e in the median, and by about 0.3 e at most, in perchlorates, where our DFT code's match a calculation with all the electrons."}, "notes": ["A Bader charge is not an oxidation state: in a salt it's usually smaller, and in an alloy it also counts how the atoms share the space.", "Our own script averages the atoms' charges, and gives any maximum of the density on a bond between two like atoms of a non-metal or metalloid to those atoms.", "The values leave out spin–orbit coupling.", "The remaining notes are on the crystal's structure and ground state.", "r²SCAN+U can choose the wrong magnetic order, or give one to a crystal that really has none."], "caution": "The crystal's structure or ground state is in some doubt; see the notes after the results.", "structure": {"cell": {"a": 6.664, "c": 19.486}, "sites": [["Sr", "3a", 0, 0, 0], ["Pu", "3b", 0, 0, 0.5], ["Cl", "18f", 0.0177, 0.3227, 0.4199]], "relaxed_in": "r²SCAN+U (U = 1 eV on Pu)", "starting_structure": "a calculated one from the Open Quantum Materials Database"}, "values": {"mean_charges_e": {"Sr": 1.66, "Pu": 2.33, "Cl": -0.66}, "mean_basin_volumes_Å3": {"Sr": 19.5, "Pu": 18.0, "Cl": 34.8}}, "ground_state": {"method": "r²SCAN+U", "program": "our DFT code", "energy_above_hull_meV_per_atom": 15, "magnetic_order": "ferromagnetic", "kind_of_order_is_decided_in_this_method": false}, "notes_on_the_results": {"notes": ["The remaining notes are on the crystal's structure and ground state.", "The ground state's moments on plutonium are the spins alone, without the orbital moments that spin–orbit coupling brings. The real moments on plutonium, and their order, may be quite different, or they may vanish.", "The magnetic order is undecided, since the lowest states are too close to rank with confidence.", "The gap depends on the order: in r²SCAN+U and on the same k-points, another state, with opposed spins and no net moment, has a gap that is 0.09 eV wider."]}, "run_times": {"this_property": ["Our DFT code, r²SCAN+U single point with Bader charges (8 atoms, 200 k-points, spin-polarised): 69 s on 4 vCPUs (Intel Xeon)."]}}